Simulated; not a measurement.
{"fragment": "Co(cyclo[CCHCHCHCH])(CO)2", "formula": "CoC7H4O2", "face": "CoSi₂(111)", "about": "Part of a network of reactions for the thermal atomic layer deposition of CoSi2 on itself. The slab was cut from the crystal at rev-vdW-DF2's lattice (a = 5.349 Å), and is 10.7 Å thick, with its lowest 50% of atoms held and Si outermost. In rev-vdW-DF2 it had the lowest surface energy of 18 endings of 9 low-index faces that aren't polar, each in its smallest cell, at chemical potentials midway between those of the film's equilibria with its two neighbouring solids. In rev-vdW-DF2's tests of this slab with Cl, CO and an adatom, a finer k-mesh than the energies' moved an energy of adsorption by up to 0.02 eV (1.6%), a wider cell (where the site was the same) by 0.01 eV (1.2%), and more held layers by 0.09 eV (7.5%), where the percentages are of those energies' mean size.", "method": "Plane-wave PAW DFT. rev-vdW-DF2 made the structures and vibrations, from starts that learned potentials proposed, and r²SCAN+rVV10, optB88-vdW and RPBE are single points on those structures. optB88-vdW is close kin to rev-vdW-DF2, so their agreement shows little, and RPBE has no dispersion, so it binds large fragments too weakly. A star marks what is adsorbed. Each fragment is alone in its cell on a clean face, where a film that grows is crowded and rough. Energies are electronic, with no zero-point energy unless they say so. The slab is Co48Si96, with its lowest 72 atoms held, in a cell of 1.49 nm² by 27.5 Å, with a dipole correction. Its k-mesh is 2×2 shifted for structures and 3×3 shifted for energies, which are extrapolated from a Gaussian smearing of 0.2 eV. Each energy had a search for lower electronic states. rev-vdW-DF2's also tested for a magnet, and the other methods have spin only where it found one. Free molecules and solids were relaxed in rev-vdW-DF2 too, in cells and meshes of their own, and each method has one cutoff for them and the slab. Atoms count as bonded within 1.22 times the sum of their covalent radii plus 0.1 Å, and hollows of different stacking aren't told apart. Wavenumbers are with the slab held still, so by the reduced mass the stretch of a bond to one of its atoms is too low, by up to about half where that atom is much the lighter.", "search": "The learned potential PET-MAD relaxed 112 starts, which were made by docking it at random sites. It then tried 96 changes to the lowest. Another learned potential relaxed 144 more starts. DFT relaxed 5 of the proposed structures.", "known_errors": ["Against 9 binding energies of H, O and small molecules on Ru, Rh and Ir, derived from measurements, the mean absolute error was 0.33 eV (29% of the mean size) in rev-vdW-DF2, 0.49 (43%) in r²SCAN+rVV10, 0.33 (29%) in optB88-vdW and 0.29 (25%) in RPBE. In rev-vdW-DF2, all of them were too strong. RPBE's error is mostly that of NH₃ and two alkanes, which it binds too weakly or not at all. In rev-vdW-DF2, 7 differences between them of over 0.2 eV (0.61 on average) were 25% off, and 100% had the right sign. So rev-vdW-DF2 missed our pass mark (0.2 eV and 25%, with differences under 50% off and 85% right in sign). Trends between faces are barely tested. No measured case had a halogen, a precursor or a large ligand, or was on Mo or a compound.", "In all 26 whole reactions that were checked against tabulated enthalpies (of metal halides, carbonyls and RuO₄), all four methods put the way from the gaseous precursor to the film too far uphill, by a mean 1.6 to 1.9 eV a molecule (47% to 57% of the mean size). Their spread doesn't show this error, and how it's shared among the steps is unknown.", "A random 75 early fragments were searched again, about three times as hard and from another seed. In rev-vdW-DF2 that found a state over 0.1 eV lower (3% of a mean formation energy) in 6 of them, by at most 0.8 eV. The larger ones among them had had about 50 to 65 starts on PET-MAD, where later ones have 112."], "first_starts_that_became_something_else_on_PET-MAD": {"Co(cyclo[C(CO)CHCHCHCH])(CO)*": 28, "Co(cyclo[CCHCHCHCH])(CO)* + CO*": 5, "Co(cyclo[CCHCH(CO)CHCH])(CO)*": 1, "Co([O][C]12[CH][CH][CH][C]1[CH]2)(CO)*": 1, "others": 2}, "formation_energy_eV": {"reaction": "Co(solid) + 7 CH4(g) + 2 H2O(g) → Co(cyclo[CCHCHCHCH])(CO)2* + 14 H2(g)", "rev-vdW-DF2": 8.76, "r²SCAN+rVV10": 9.93, "optB88-vdW": 8.55, "RPBE": 10.88, "range": "2.33 eV, 24% of their mean size (1.38 eV without RPBE)", "signs": "agree"}, "in_rev-vdW-DF2": {"bonded": "Co to 1 Co and 1 Si; C to 1 Si (×2)", "bonds_to_the_slab_Å": {"Co1–Si(s)": [2.52], "Co1–Co(s)": [2.74], "C2–Si(s)": [1.87], "C11–Si(s)": [1.95]}, "own_bonds_Å": {"Co1–C2": 2.14, "Co1–C3": 2.12, "C2–C3": 1.44, "Co1–C5": 2.11, "C3–C5": 1.42, "Co1–C7": 2.14, "C5–C7": 1.43, "Co1–C9": 2.14, "C2–C9": 1.45, "C7–C9": 1.41, "Co1–C11": 2.01, "C11–O12": 1.19, "Co1–C13": 1.74, "C13–O14": 1.16}, "bader_charge_e": -1.15, "bader_charges_e": {"Co1": 0.52, "C2": -0.72, "C3": -0.1, "C5": -0.08, "C7": -0.07, "C9": -0.1, "C11": 0.39, "O12": -1.08, "C13": 0.9, "O14": -1.11}, "work_function_eV": {"clean": 5.15, "with_it": 4.63}, "d_band_centre_of_the_bonded_atoms_when_clean_eV": -1.25, "largest_move_of_a_slab_atom_Å": 0.1, "poses_and_their_eV_above_it_on_the_structures_mesh": [["Co to 1 Co and 1 Si; C to 1 Si (×2)", 0.0], ["Co to 1 Co and 1 Si; C to 1 Co and 1 Si; C to 1 Co", 0.05], ["Co to 1 Co and 3 Si; C to 1 Si; C to 1 Co and 1 Si (×2)", 0.46]], "structure_Å": "Co1 0.00 0.00 1.99; C2 0.94 -1.91 1.73; C3 -0.23 -2.02 2.57; H4 -1.10 -2.63 2.33; C5 -0.06 -1.21 3.72; H6 -0.79 -1.06 4.51; C7 1.23 -0.59 3.63; H8 1.66 0.10 4.35; C9 1.84 -1.01 2.42; H10 2.81 -0.69 2.06; C11 -2.01 -0.06 1.85; O12 -2.76 0.07 2.76; C13 -0.14 1.65 2.50; O14 -0.22 2.68 3.03; Co(s) -0.01 -0.59 -0.69; Si(s) 1.03 1.28 0.08; Si(s) 1.14 -2.53 -0.02; Si(s) -2.22 -0.54 -0.03"}, "doubts": ["Some of these results are doubtful; see the notes after them."], "notes_on_the_results": {"doubts": ["In DFT 2 of its 5 starts didn't stay whole, and the lowest of those became Co(cyclo[CCHCHCHCH])(CO)* + CO*, so this minimum may be a high and short-lived one, whose energy is no guide to how strongly the face binds it."]}, "run_times": ["a search for a fragment's poses with the learned potential PET-MAD (158 atoms): 2,424 s on 16 vCPUs (AMD EPYC).", "relaxations with a learned potential, and not DFT (158 atoms): 40 s on one shared H100.", "rev-vdW-DF2 relaxation of a slab, 6 runs (144 to 158 atoms): 66 to 443 s each on 16 vCPUs (AMD EPYC).", "rev-vdW-DF2 single point on a slab, with a search for lower electronic states, 4 runs (144 to 158 atoms): 46 to 871 s each on 16 vCPUs (AMD EPYC).", "r²SCAN+rVV10 single point on a slab, with a search for lower electronic states, 2 runs (144 to 158 atoms): 345 to 360 s each on 16 vCPUs (AMD EPYC).", "optB88-vdW single point on a slab, with a search for lower electronic states, 2 runs (144 to 158 atoms): 118 to 159 s each on 16 vCPUs (AMD EPYC).", "RPBE single point on a slab, with a search for lower electronic states, 2 runs (144 to 158 atoms): 100 to 107 s each on 16 vCPUs (AMD EPYC).", "rev-vdW-DF2 force constants of an adsorbate by finite differences in the DFT code, 3 runs (158 atoms): 736 to 1,292 s each on 16 vCPUs (AMD EPYC)."]}